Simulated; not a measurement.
{"formula": "TiS2", "space_group": "R-3m", "property": "relaxed structure and formation energy", "method": {"name": "r²SCAN+rVV10", "program": "dft", "known_error": "On layered crystals in our tests, it missed measured formation enthalpies by 0.08 eV per atom and volumes by 1.9% on average. Its competing phases and elements may have used one too. Put on one zero, their energies agreed within 0.13 meV per atom in nine of ten, but about one magnetic run in fifty ended in another state."}, "notes": ["A learned potential took the relaxation's first steps, and DFT finished it. No distortion of lower symmetry was looked for, except any that an order of spins or orbitals brings, so the crystal may be unstable against one.", "The hull is built from a list of measured and predicted phases of these elements, in the same method. Most of those were relaxed by a learned potential and then loosely by DFT, which in a few left the potential's cell as it was.", "In our tests the cohesive energies of 22 transition metals missed by 0.4 eV per atom on average, and a compound carries its elements' errors in proportion.", "A crystal with this formula and space group has been made, but this one began from another, predicted structure, and needn't have the same arrangement of atoms.", "The formation energy is relative to ω-Ti (lower in r²SCAN+rVV10 than its usual form) and orthorhombic S₈."], "caution": "Some of these results are doubtful; see the notes after them.", "values": {"formation_energy_eV_per_atom": -1.505, "energy_above_hull_meV_per_atom": 10, "cohesive_energy_eV_per_atom": 5.19, "band_gap_eV": 0.09, "gap_is_direct": false, "least_direct_gap_eV": 0.59, "density_g_per_cm3": 3.11, "volume_Å3_per_atom": 19.94, "magnetic_order": "none", "dimensions_of_bonding": 2, "is_polar": false, "nearest_neighbours_Å": {"Ti–S": 2.42}, "neighbours": {"Ti": "6 S at 2.42 Å [TiS₆ octahedron]", "S": "3 Ti at 2.42 Å"}, "shortest_distances_of_other_pairs_Å": {"Ti–Ti": 3.41}, "lowest_mixture_of_other_formulas": [{"formula": "Ti13S24", "space_group": "P-1", "share_of_atoms": 0.822, "formation_energy_eV_per_atom": -1.558, "structure_is_from": "the Materials Project"}, {"formula": "TiS3", "space_group": "P2_1/m", "share_of_atoms": 0.178, "formation_energy_eV_per_atom": -1.161, "structure_is_from": "the Materials Project"}], "energy_above_that_mixture_meV_per_atom": -18}, "measured": ["Measured on TiS2 (1T, P-3m1): band gap 0.17 eV.", "Measured on TiS2 (P-3m1): band gap 0.2 eV (approximate, degenerate semiconductor).", "Measured on TiS2 (P-3m1): band gap 0.3 eV (give or take 0.1, an indirect gap, at an unstated temperature, by angle-resolved photoemission, on a nearly stoichiometric sample).", "Measured on TiS2 (P-3m1): cohesive energy 4.94 eV per atom (heats of formation).", "Measured on TiS2 (CdI2 type, P-3m1): cohesive energy 326.2 kcal/mol.", "Measured on TiS2 (hexagonal, P-3m1): density 3.22 g/cm³.", "Measured on TiS2 (CdI2 type, P-3m1): density 3.242 g/cm³ (single crystal, measured density).", "Measured on TiS2 (P-3m1): density 3.22 g/cm³ (293 K).", "Measured on TiS2 (P-3m1): formation enthalpy -426.9 kJ/mol (powder, combustion calorimetry).", "Measured on TiS2 (hexagonal, P-3m1): formation enthalpy -407.1 kJ/mol (298 K).", "Measured on TiS2 (A (low-temperature solid), P-3m1): formation enthalpy -407.1 kJ/mol (298 K).", "Measured on TiS2 (C2/m): volume 39.12 Å³/atom (diffraction)."], "structure": {"cell": {"a": 3.411, "c": 17.816}, "sites": [["Ti", "3a", 0, 0, 0], ["S", "6c", 0, 0, 0.2544]], "relaxed_in": "r²SCAN+rVV10", "before_relaxation": {"source": "a calculated one from the Open Quantum Materials Database", "space_group": "R-3m", "cell": {"a": 3.39, "c": 18.617}, "sites": [["Ti", "3a", 0, 0, 0], ["S", "6c", 0, 0, 0.2564]]}}, "notes_on_the_results": {"notes": ["With a gap as narrow as this crystal's, r²SCAN+rVV10 can put the wrong valley lowest, as it does in Ge.", "Through its 6 S, Ti shares edges with 6 Ti.", "The strongest bonds, judged by their lengths, form layers, and the shortest contact between those is S–S at 3.70 Å.", "The crystal lies 10 meV per atom above another structure of this formula, one from the Materials Project in space group P-3m1. That structure has a formation energy of −1.515 eV per atom and 19.3 Å³ per atom, and is listed with 3 atoms in its primitive cell. On its own mesh of k-points, that structure's gap is 0.2 eV in r²SCAN+rVV10 (a full calculation, which looks between those k-points, may find it up to 1 eV narrower, or closed).", "No lower state came from starting with parallel spins.", "The band gap is indirect, from Γ to the zone-boundary point k = (0, 0.5, 1). The least direct gap lies at Γ. Here k is in the reciprocal axes of the conventional cell.", "In r²SCAN+rVV10, a gap as narrow as this crystal's is often half the real one, or less."]}, "run_times": {"relaxation_and_ground_state": ["The learned potential PET-MAD, first guess at the structure, which DFT may not use (3 atoms): 9 s on 4 vCPUs (Intel Xeon).", "r²SCAN+rVV10 single point, 5 runs (3 atoms): from 6 s (196 k-points, spin-polarised) to 8 s (500 k-points, spin-polarised, light settings) on 4 vCPUs, summing to 34 s.", "r²SCAN+rVV10 relaxation (3 atoms, 338 k-points, 6 steps): 7 s on 4 vCPUs (AMD EPYC).", "r²SCAN+rVV10 relaxation (3 atoms, 4,000 k-points, 4 steps): 10 s on 16 vCPUs (AMD EPYC).", "r²SCAN+rVV10 single point with band energies, 2 runs (3 atoms, 864 k-points): 6 s (bands at 8 k-points) and 10 s (bands at 396 k-points) on 4 vCPUs (AMD EPYC).", "Together these used 7.1 vCPU-minutes."]}}